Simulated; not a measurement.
{"series": "As on S's site in different crystals", "what_changes": "the host, in order of its band gap", "about": "These values are gathered from the members' own records, and the series may have further members that aren't given here. A pair of members is compared in the methods that have both. The methods disagree on it if two put it in opposite orders, each by more than any stated margin, and it's otherwise too close to tell if one is within that margin. Signs are counted likewise. A percentage is null where the mean size is within the margin. Agreement between methods doesn't show that they're right.", "quantities": [{"quantity": "the donor level, at which it stops being positive, in eV below the conduction-band bottom", "methods_and_checks": ["Each member is one guest atom in a supercell at one k-point, corrected for the cell's size, and usually by a larger cell in r²SCAN, which in narrow gaps has four. With VASP its structures were searched for in PBEsol and relaxed in r²SCAN, with rVV10 where that is named. The hybrids HSE06 and DD-RSH-CAM, in our DFT code, start mainly from those and from each other's, and r²SCAN's levels are set against HSE06's band edges, so the three aren't independent. Spin–orbit coupling is left out. Where an element has several sites, members may be on different ones. A value that isn't settled is left out, and the members' own records have further doubts. On 104 measured levels r²SCAN was 14% of the gap off on average, which passed our mark. It missed on 3d metals on a site and in Ge. On 105 measured levels HSE06 was 13% of the gap off on average, which passed our mark. It missed on 3d metals on a site, on interstitials and in Ge. On 98 measured levels DD-RSH-CAM was 16% of the gap off on average, which passed our mark. It missed on 3d metals on a site, on interstitials, in Ge, on single acceptors, on interstitial hydrogen and on 3d metals. The tests of the method as it's run here weren't blind: the calculation, and our rules for which values count, were refined after results on those cases had been seen, though nothing was fitted to them. In earlier blind tests against measurement, all three passed our mark on hydrogen and missed it on single donors, and r²SCAN passed it on 3d metals and missed it on single acceptors. A level in the gap is never negative, so the tally of signs says nothing here."], "members": [{"member": "PbS (Fm-3m)", "note": "None was found in each method."}, {"member": "MoS2 (P6_3/mmc)", "note": "None was found in each method."}, {"member": "MoS2 (R3m)", "note": "None was found in each method."}, {"member": "Ge4Se3S (P-1)", "note": "None was found in each method."}, {"member": "WS2 (P6_3/mmc)", "note": "None was found in each method."}, {"member": "Ge4SeS3 (P-1)", "note": "It is (+1/−1) in r²SCAN+rVV10.", "r²SCAN+rVV10": 1.51, "HSE06": 1.53, "DD-RSH-CAM": 1.47}, {"member": "Sb2S3 (Pnma)", "note": "It is (+5/−1) in each method.", "r²SCAN+rVV10": 1.19, "HSE06": 1.16, "DD-RSH-CAM": 1.14}, {"member": "CdS (F-43m)", "note": "It isn't settled in r²SCAN.", "HSE06": 1.52, "DD-RSH-CAM": 1.72}, {"member": "CdS (P6_3mc)", "note": "It is (+3/0) in HSE06 and DD-RSH-CAM. It isn't settled in r²SCAN+rVV10. It was also given starting structures that our other runs suggested, which other members may have lacked.", "HSE06": 1.73, "DD-RSH-CAM": 1.94}, {"member": "Zn4SeS3 (P-43m)", "note": "It isn't settled in r²SCAN.", "HSE06": 2.58, "DD-RSH-CAM": 2.86}, {"member": "ZnS (F-43m)", "note": "It isn't settled in r²SCAN.", "HSE06": 2.9, "DD-RSH-CAM": 3.21}], "agreement": {"margin": 0.05, "all methods": {"on_each_member's_sign": {"agree": 6, "disagree": 0}, "on_each_pair's_order": {"agree": 14, "disagree": 0, "too_close_to_tell": 1}}, "DD-RSH-CAM against HSE06": {"on_each_member's_sign": {"agree": 6, "disagree": 0}, "on_each_pair's_order": {"agree": 14, "disagree": 0, "too_close_to_tell": 1}, "mean_difference": 0.153, "mean_absolute_difference_as_percent_of_the_mean_size": 9.5, "mean_absolute_difference_in_changes_between_members_as_percent_of_their_mean_size": 22.8}, "r²SCAN+rVV10 against HSE06": {"on_each_member's_sign": {"agree": 2, "disagree": 0}, "on_each_pair's_order": {"agree": 1, "disagree": 0}, "mean_difference": 0.005, "mean_absolute_difference_as_percent_of_the_mean_size": 1.9, "mean_absolute_difference_in_changes_between_members_as_percent_of_their_mean_size": 13.5}}}, {"quantity": "the acceptor level, at which it turns negative, in eV above the valence-band top", "methods_and_checks": ["Each member is one guest atom in a supercell at one k-point, corrected for the cell's size, and usually by a larger cell in r²SCAN, which in narrow gaps has four. With VASP its structures were searched for in PBEsol and relaxed in r²SCAN, with rVV10 where that is named. The hybrids HSE06 and DD-RSH-CAM, in our DFT code, start mainly from those and from each other's, and r²SCAN's levels are set against HSE06's band edges, so the three aren't independent. Spin–orbit coupling is left out. Where an element has several sites, members may be on different ones. A value that isn't settled is left out, and the members' own records have further doubts. On 104 measured levels r²SCAN was 14% of the gap off on average, which passed our mark. It missed on 3d metals on a site and in Ge. On 105 measured levels HSE06 was 13% of the gap off on average, which passed our mark. It missed on 3d metals on a site, on interstitials and in Ge. On 98 measured levels DD-RSH-CAM was 16% of the gap off on average, which passed our mark. It missed on 3d metals on a site, on interstitials, in Ge, on single acceptors, on interstitial hydrogen and on 3d metals. The tests of the method as it's run here weren't blind: the calculation, and our rules for which values count, were refined after results on those cases had been seen, though nothing was fitted to them. In earlier blind tests against measurement, all three passed our mark on hydrogen and missed it on single donors, and r²SCAN passed it on 3d metals and missed it on single acceptors. A level in the gap is never negative, so the tally of signs says nothing here."], "members": [{"member": "PbS (Fm-3m)", "note": "A hydrogen-like model gives it in each method.", "r²SCAN+rVV10": 0.0, "HSE06": 0.0, "DD-RSH-CAM": 0.0}, {"member": "MoS2 (P6_3/mmc)", "note": "A hydrogen-like model gives it in each method.", "r²SCAN+rVV10": 0.09, "HSE06": 0.09, "DD-RSH-CAM": 0.09}, {"member": "MoS2 (R3m)", "note": "A hydrogen-like model gives it in each method.", "r²SCAN+rVV10": 0.08, "HSE06": 0.08, "DD-RSH-CAM": 0.08}, {"member": "Ge4Se3S (P-1)", "note": "It is probably shallower than is given in r²SCAN+rVV10. A spread carrier makes it less sure in HSE06 and DD-RSH-CAM.", "r²SCAN+rVV10": 0.05, "HSE06": 0.15, "DD-RSH-CAM": 0.2}, {"member": "WS2 (P6_3/mmc)", "note": "A hydrogen-like model gives it in each method.", "r²SCAN+rVV10": 0.09, "HSE06": 0.09, "DD-RSH-CAM": 0.09}, {"member": "Ge4SeS3 (P-1)", "note": "It is (+1/−1) in r²SCAN+rVV10.", "r²SCAN+rVV10": 0.11, "HSE06": 0.23, "DD-RSH-CAM": 0.27}, {"member": "HfS2 (P-3m1)", "r²SCAN+rVV10": 0.73, "HSE06": 0.73, "DD-RSH-CAM": 0.85}, {"member": "Sb2S3 (Pnma)", "note": "It is (+5/−1) in each method.", "r²SCAN+rVV10": 0.64, "HSE06": 0.67, "DD-RSH-CAM": 0.67}, {"member": "CdS (F-43m)", "note": "It rests on a trapped carrier's orbital in r²SCAN.", "r²SCAN": 1.15, "HSE06": 1.01, "DD-RSH-CAM": 1.38}, {"member": "CdS (P6_3mc)", "note": "It rests on a trapped carrier's orbital in r²SCAN+rVV10. It was also given starting structures that our other runs suggested, which other members may have lacked.", "r²SCAN+rVV10": 1.09, "HSE06": 1.01, "DD-RSH-CAM": 1.39}, {"member": "Zn4SeS3 (P-43m)", "note": "It rests on a trapped carrier's orbital in r²SCAN.", "r²SCAN": 1.11, "HSE06": 1.03, "DD-RSH-CAM": 1.44}, {"member": "ZnS (F-43m)", "note": "It rests on a trapped carrier's orbital in r²SCAN.", "r²SCAN": 1.25, "HSE06": 1.1, "DD-RSH-CAM": 1.54}], "agreement": {"margin": 0.05, "all methods": {"on_each_member's_sign": {"agree": 10, "disagree": 0, "too_close_to_tell": 2}, "on_each_pair's_order": {"agree": 53, "disagree": 0, "too_close_to_tell": 13}}, "DD-RSH-CAM against HSE06": {"on_each_member's_sign": {"agree": 11, "disagree": 0, "too_close_to_tell": 1}, "on_each_pair's_order": {"agree": 60, "disagree": 0, "too_close_to_tell": 6}, "mean_difference": 0.151, "mean_absolute_difference_as_percent_of_the_mean_size": 29.2, "mean_absolute_difference_in_changes_between_members_as_percent_of_their_mean_size": 39.6}, "r²SCAN+rVV10 against HSE06": {"on_each_member's_sign": {"agree": 7, "disagree": 0, "too_close_to_tell": 2}, "on_each_pair's_order": {"agree": 26, "disagree": 0, "too_close_to_tell": 10}, "mean_difference": -0.0189, "mean_absolute_difference_as_percent_of_the_mean_size": 10.8, "mean_absolute_difference_in_changes_between_members_as_percent_of_their_mean_size": 15.9}, "r²SCAN against HSE06": {"on_each_member's_sign": {"agree": 3, "disagree": 0}, "on_each_pair's_order": {"agree": 2, "disagree": 0, "too_close_to_tell": 1}, "mean_difference": 0.123, "mean_absolute_difference_as_percent_of_the_mean_size": 11.8, "mean_absolute_difference_in_changes_between_members_as_percent_of_their_mean_size": 77.8}}}, {"quantity": "formation energy from the elements at 0 K, with the Fermi level in mid-gap, in eV", "methods_and_checks": ["The guest comes from its element at 0 K, and any atom that it replaces returns to its own, so no compound limits their chemical potentials. The Fermi level is in the middle of HSE06's gap, and each method has its own lowest charge there. The elements have r²SCAN's structures and magnetic orders in each method, but for weak moments and moves worth under 0.05 eV, and any change that r²SCAN found in a larger supercell is added in each. Unless it's noted otherwise, the r²SCAN and rev-vdW-DF2 values are VASP's, shifted by our DFT code's difference from it on single points in r²SCAN. The HSE06 value comes from the same code and supercells as its levels, with no dispersion forces. The rev-vdW-DF2 value comes from single points in VASP on r²SCAN's structures and spins, at each charge within 0.5 eV of the lowest in r²SCAN. HSE06's and rev-vdW-DF2's formation energies haven't been checked against measurements."], "members": [{"member": "PbS (Fm-3m)", "r²SCAN+rVV10": 1.4, "HSE06": 1.35, "rev-vdW-DF2": 1.33}, {"member": "MoS2 (P6_3/mmc)", "r²SCAN+rVV10": 1.35, "HSE06": 1.23, "rev-vdW-DF2": 1.25}, {"member": "MoS2 (R3m)", "r²SCAN+rVV10": 1.32, "HSE06": 1.21, "rev-vdW-DF2": 1.23}, {"member": "Ge4Se3S (P-1)", "r²SCAN+rVV10": 0.95, "HSE06": 0.92, "rev-vdW-DF2": 0.99}, {"member": "WS2 (P6_3/mmc)", "r²SCAN+rVV10": 1.43, "HSE06": 1.3, "rev-vdW-DF2": 1.38}, {"member": "Ge4SeS3 (P-1)", "r²SCAN+rVV10": 1.01, "HSE06": 0.98, "rev-vdW-DF2": 1.04}, {"member": "HfS2 (P-3m1)", "r²SCAN+rVV10": 2.78, "rev-vdW-DF2": 2.55}, {"member": "Sb2S3 (Pnma)", "r²SCAN+rVV10": 1.19, "HSE06": 1.14, "rev-vdW-DF2": 1.14}, {"member": "CdS (F-43m)", "note": "The charge in mid-gap is 0 in r²SCAN, −1 in HSE06.", "r²SCAN": 2.5, "HSE06": 2.61}, {"member": "CdS (P6_3mc)", "note": "It was also given starting structures that our other runs suggested, which other members may have lacked.", "r²SCAN+rVV10": 2.52, "HSE06": 2.59, "rev-vdW-DF2": 2.41}, {"member": "Zn4SeS3 (P-43m)", "r²SCAN": 2.21, "HSE06": 2.33, "rev-vdW-DF2": 2.14}, {"member": "ZnS (F-43m)", "r²SCAN": 2.33, "HSE06": 2.45, "rev-vdW-DF2": 2.26}], "agreement": {"margin": 0.1, "all methods": {"on_each_member's_sign": {"agree": 12, "disagree": 0}, "on_each_pair's_order": {"agree": 45, "disagree": 0, "too_close_to_tell": 10}}, "rev-vdW-DF2 against HSE06": {"on_each_member's_sign": {"agree": 10, "disagree": 0}, "on_each_pair's_order": {"agree": 35, "disagree": 0, "too_close_to_tell": 10}, "mean_difference": -0.033, "mean_absolute_difference_as_percent_of_the_mean_size": 5.4, "mean_absolute_difference_in_changes_between_members_as_percent_of_their_mean_size": 17.6}, "r²SCAN+rVV10 against HSE06": {"on_each_member's_sign": {"agree": 8, "disagree": 0}, "on_each_pair's_order": {"agree": 19, "disagree": 0, "too_close_to_tell": 9}, "mean_difference": 0.0563, "mean_absolute_difference_as_percent_of_the_mean_size": 5.5, "mean_absolute_difference_in_changes_between_members_as_percent_of_their_mean_size": 14.9}, "r²SCAN against HSE06": {"on_each_member's_sign": {"agree": 3, "disagree": 0}, "on_each_pair's_order": {"agree": 3, "disagree": 0}, "mean_difference": -0.117, "mean_absolute_difference_as_percent_of_the_mean_size": 4.7, "mean_absolute_difference_in_changes_between_members_as_percent_of_their_mean_size": 3.6}}}]}